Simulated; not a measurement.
{"formula": "VFeRu", "space_group": "P-3m1", "property": "magnetocrystalline anisotropy and orbital moments", "method": {"name": "r²SCAN with spin–orbit coupling, in the projected form, by second variation, summed by tetrahedra", "program": "dft", "known_error": "On 20 ferromagnetic metals in our tests, given their measured structures and orders, it had the measured easy direction for 16 and the anisotropy constant within a factor of two for 10, but another order can reverse its sign. r²SCAN has no unique form for spins that can tilt. On 60 random magnets with small cells, in the DFT code but with smearing, older PAW data and coarser k-meshes, the spin–orbit part in its multicollinear form, which we trust less, differed from the projected form's by a median of 21%, and had the other sign for 6. In the projected form, second variation came within 10% of self-consistent runs for 56 of the 58 of those that had both."}, "notes": ["The anisotropy field is 2K/M, the magnetic hardness is √(K/μ₀M²), and the bound on the energy product is for a coercivity as large as that field.", "The anisotropy is for 0 K, and includes the dipolar energy. We haven't tested the orbital moments against measurements.", "An element's sites are numbered as they come in the structure.", "The remaining notes are on the crystal's structure and ground state.", "r²SCAN puts the magnetic metals Cr, Fe and Co too low in energy beside many of their compounds, so one that has been made can seem unstable, most of all where that element is among its competing phases.", "r²SCAN can give a metal moments that are too large, or that the real one lacks, and can choose the wrong order."], "structure": {"cell": {"a": 4.21, "c": 5.065}, "sites": [["V", "2d", "1/3", "2/3", 0.171], ["Fe", "1a", 0, 0, 0], ["Fe", "1b", 0, 0, 0.5], ["Ru", "2d", "1/3", "2/3", 0.679]], "relaxed_in": "r²SCAN", "starting_structure": "a calculated one from the Alexandria database"}, "values": {"anisotropy_constant_MJ_per_m3": 0.91, "anisotropy_energy_meV_per_magnetic_atom": 0.22, "easy_axis": "c", "direction_is_clear_of_the_k_point_error": true, "anisotropy_field_T": 2.7, "magnetic_hardness_parameter": 1.26, "bound_on_the_energy_product_kJ_per_m3": 144, "spin_magnetisation_T": 0.85, "orbital_moments_μB": {"spins along c": {"V": -0.018, "Fe1": 0.048, "Fe2": 0.064, "Ru": 0.026}, "spins along a": {"V": -0.012, "Fe1": 0.052, "Fe2": 0.062, "Ru": 0.019}}}, "ground_state": {"method": "r²SCAN", "program": "dft", "energy_above_hull_meV_per_atom": 30, "magnetic_order": "ferrimagnetic"}, "notes_on_the_results": {"notes": ["Spin–orbit coupling is added to the collinear state by second variation. In r²SCAN the spin moments within atomic spheres are V −0.35, Fe1 2.60, Fe2 3.18, Ru 0.50 μB. The magnetic atoms are taken to be those of Fe1 and Fe2.", "The easy axis is c. Spins at right angles to it, along a, cost 0.221 meV per magnetic atom more, so K = 0.91 MJ/m³, to within about 0.01 from the k-points and how they are summed.", "In meV per magnetic atom, the energy along a less that along c is made of +0.168 from spin–orbit coupling in second variation with smearing, −0.002 from removing the smearing and +0.055 from the dipolar fields between the atoms (without a sample's shape). Half the change in each element's spin–orbit energy is V +0.030, Fe +0.002, Ru +0.134. That splits what two elements cause together equally between them, and would add up to the first part if second order were exact.", "Orbital moments are means over a site's atoms, projected on orthogonalised (Löwdin) atomic orbitals, in second variation, and positive where parallel to the atom's spin.", "The dipolar part is summed over the spin density of the run without spin–orbit coupling. It leaves out each atom's field on itself, taking an atom to be all the points that lie nearest to it.", "In its projected form, r²SCAN sees the spin density only along the direction that is being tested, so a tilt of the spins away from that direction has no exchange field.", "The finest k-mesh has 3,888 points. The directions' energies are summed on it by tetrahedra, which have no smearing but converge more slowly with the k-mesh. The density, the spin and orbital moments and the elements' shares have a Gaussian smearing of 0.1 eV. The PAW data and the cutoff, of 561 eV, are the defaults of the DFT code."]}, "run_times": {"this_property": ["r²SCAN single point (6 atoms, 486 k-points, spin-polarised): 11 s on 4 vCPUs (Intel Xeon).", "NumPy and SciPy, dipolar sum over the spin density: 2 s on 4 vCPUs (Intel Xeon).", "r²SCAN single point with force-theorem magnetic anisotropy, continued from the converged state (6 atoms, 486 k-points, 3,888-point k-mesh for the non-self-consistent bands, spin-polarised): 92 s on 4 vCPUs (Intel Xeon).", "Together these used 7.0 vCPU-minutes."]}}